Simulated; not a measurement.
{"formula": "MnInZrS3", "space_group": "Cmcm", "property": "magnetic moments under pressure", "method": {"name": "r²SCAN, from cells of slightly less and more volume with the shape and atoms relaxed, at 0 K", "program": "dft", "known_error": "In our tests of r²SCAN on three strongly magnetic metals, the net moment's fall with pressure was within 12% of the measured one in two of them, but three times too small in YFe₂, and in 29 crystals whose d ln m/d ln V was 1 or more, another meta-GGA found no magnetic order in half, and typically differed by a factor of two in the rest."}, "notes": ["The remaining notes are on the crystal's structure and ground state.", "Without a U, r²SCAN can turn an insulating sulfide or selenide with moments into a metal, as r²SCAN did GaV₄S₈ in our tests, though most such metals had no gap in HSE06 either.", "r²SCAN can give a metal moments that are too large, or that the real one lacks, and can choose the wrong order."], "structure": {"cell": {"a": 3.743, "b": 13.79, "c": 10.04}, "sites": [["Mn", "4c", 0, 0.4384, 0.25], ["In", "4c", 0, 0.7294, 0.25], ["Zr", "4a", 0, 0, 0], ["S", "4c", 0, 0.0507, 0.25], ["S", "8f", 0, 0.3708, 0.0361]], "relaxed_in": "r²SCAN", "starting_structure": "a calculated one from the Alexandria database"}, "values": {"log_moment_slope_with_log_volume": 0.08, "hydrostatic_bulk_modulus_GPa": 27.5}, "ground_state": {"method": "r²SCAN", "program": "dft", "energy_above_hull_meV_per_atom": 88, "magnetic_order": "antiferromagnetic"}, "notes_on_the_results": {"notes": ["With 2% less and more volume (steps of 0.02 in ln V), and the shape and atoms relaxed, in the same magnetic order, the pressure changes by +0.58 and −0.52 GPa, which is a bulk modulus of 27.5 GPa. Each 1% of volume changes a by 0.24%, b by 0.69% and c by 0.06%.", "The integral of the spin density's size, which is 0.82 μB per atom, changes by −0.15% when squeezed and by +0.15% when stretched, so d ln m/d ln V is 0.08."]}, "run_times": {"this_property": ["r²SCAN relaxation in a fixed cell, 6 runs (24 atoms, 180 k-points, spin-polarised): from 40 s to 58 s (both of those: 3 steps) on 16 vCPUs (AMD EPYC), summing to 4.8 min."]}}